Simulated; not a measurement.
{"formula": "AgRuF6", "space_group": "P-31c", "property": "magnetic ground state among collinear orders", "method": {"name": "r²SCAN", "program": "dft", "known_error": "On insulators without a U in our tests, it told rightly whether a magnet has a net moment or is an antiferromagnet in 124 of 135, missed measured ordered moments by 0.4 μB on average, and gave an order to 9 of 22 that really have none. Its competing phases and elements may have used any of our builds. Put on one zero, their energies agreed within 0.13 meV per atom in nine of ten, but about one magnetic run in fifty ended in another state."}, "notes": ["The moments are spins alone, and a site's is that within a sphere whose radius is about 0.4 of its atom's shortest bond. That holds only a third to three quarters of a 4d or 5d ion's spin."], "caution": "Some of these results are doubtful; see the notes after them.", "structure": {"cell": {"a": 5.176, "c": 10.136}, "sites": [["Ag", "2c", "1/3", "2/3", 0.25], ["Ru", "2b", 0, 0, 0], ["F", "12i", 0.0162, 0.3023, 0.6081]], "relaxed_in": "r²SCAN", "starting_structure": "a calculated one from the Alexandria database"}, "values": {"magnetic_order": "antiferromagnetic", "kind_of_order_is_decided_in_this_method": true, "net_moment_μB_per_formula_unit": 0.0, "site_moments_μB": {"Ru": [1.58, -1.58], "F": [0.11, -0.11]}, "list_of_orders": [{"order": "the ground state's order (spins opposed in all of the Ru–Ru pairs at 5.07 Å and 2/3 at 5.18 Å)", "energy_meV_per_magnetic_atom": -1.2}, {"order": "spins opposed in half of the Ru–Ru pairs at 5.07 Å and 2/3 at 5.18 Å", "energy_meV_per_magnetic_atom": -0.8}, {"order": "spins opposed in none of the Ru–Ru pairs at 5.07 Å and 2/3 at 5.18 Å", "energy_meV_per_magnetic_atom": -0.4}, {"order": "parallel spins", "energy_meV_per_magnetic_atom": 0}]}, "ground_state": {"method": "r²SCAN", "program": "dft", "energy_above_hull_meV_per_atom": 0}, "notes_on_the_results": {"notes": ["By their coarse meshes of k-points, the list's energies can be several meV off.", "Spins are opposed in all of the Ru–Ru pairs at 5.07 Å and in 2/3 at 5.18 Å. The spins form alternating (102) layers, 3.4 Å apart.", "This is the lowest state found from eight collinear starts. The list's distances and energies, per Ru, are from rougher runs with fewer k-points, on the structure relaxed from parallel spins. With the full k-points, and relaxed only where that promised a gain, this state lies 1.1 meV per Ru below parallel spins. Relaxing this order promised next to no gain, so its structure is the one to which the parallel start relaxed. The list leaves out further states, from +0.4 up.", "Without a U, the gap in r²SCAN of a compound with moments on an open d shell can be several times too narrow.", "The ground state leaves out spin–orbit coupling, which is strong on Ru, and can change or remove the moments, and with them the order and any gap."]}}